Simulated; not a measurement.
{"formula": "Ba3Lu2TcO9", "space_group": "P-3m1", "property": "band gap", "method": {"name": "HSE06, without phonons or spin–orbit coupling", "program": "dft", "known_error": "In our one test on a magnet of a 4d or 5d metal HSE06's gap was about 2 eV wider than the measured one, and in 44 magnetic insulators of 3d metals it missed by 0.7 eV on average."}, "notes": ["The least direct gap is taken within one spin.", "HSE06's band edges were sought on its k-mesh, at points where the ground state's bands lie at or near their edges, and where its own levels pointed to a narrower gap. So a place that symmetry doesn't fix is usually taken from those bands, and is only rough.", "An atomic sphere holds only a third to three quarters of a 4d or 5d ion's spin.", "Coordinates of k are in the reciprocal axes of the conventional cell.", "The remaining notes are on the crystal's structure and ground state.", "Without a U, r²SCAN can turn an insulating oxide or halide with moments into a metal.", "r²SCAN can give a metal moments that are too large, or that the real one lacks, and can choose the wrong order."], "caution": "Some of these results are doubtful; see the notes after them.", "values": {"band_gap_eV": 1.35, "gap_type": "indirect", "valence_top_at": "H", "conduction_bottom_at": "Γ", "least_direct_gap_eV": 1.49, "least_direct_gap_at": "near k = (0.45, 0.1, 0.5)", "sizes_of_the_largest_moments_within_atomic_spheres_μB": {"Tc": 0.54}}, "structure": {"cell": {"a": 5.949, "c": 7.256}, "sites": [["Ba", "1a", 0, 0, 0], ["Ba", "2d", "1/3", "2/3", 0.3209], ["Lu", "2d", "1/3", "2/3", 0.8316], ["Tc", "1b", 0, 0, 0.5], ["O", "3e", 0.5, 0, 0], ["O", "6i", 0.1541, 0.8459, 0.6493]], "relaxed_in": "r²SCAN", "starting_structure": "a guess, made by putting other elements into another crystal's structure, and relaxing or resizing it with learned potentials"}, "ground_state": {"method": "r²SCAN", "program": "dft", "energy_above_hull_meV_per_atom": 0, "band_gap_eV": 0.0, "magnetic_order": "ferromagnetic", "kind_of_order_is_decided_in_this_method": false}, "notes_on_the_results": {"notes": ["Both edges belong to the majority spin.", "HSE06 can hold up moments and open a false gap in a compound of a 4d or 5d metal that is really a metal, as many ruthenates and molybdates are.", "The structure was relaxed as a metal's, since r²SCAN leaves it no gap.", "The remaining notes are on the crystal's structure and ground state.", "The magnetic order is undecided, since the lowest states are too close to rank with confidence.", "The Tc ions lie on a symmetry axis and, by a rough count from the net moment, may have their d level partly filled. Uniform strains that split it led to no clearly lower state, but no run started from a Jahn–Teller distortion that alternates from ion to ion. So r²SCAN could have missed a gap that needs such a distortion, or an order of the orbitals or charges."]}, "run_times": {"this_property": ["HSE06 single point with band energies, 3 runs (15 atoms, 100 k-points, spin-polarised): from 2.5 min (bands at 21 k-points) to 2.9 min (bands at 8 k-points) on 16 vCPUs (Intel Xeon), summing to 7.9 min."]}}